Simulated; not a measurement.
{"material": "amorphous SiO₂/largely crystalline HfO₂ with an oxide layer of 50% Be and 50% Sn", "family": "dipole layers between amorphous silica and largely crystalline hafnia", "design": {"dopant": "Sn", "codopant": "Be", "share": 50}, "added_cations_1e14_per_cm2": {"Be": 3.63, "Sn": 3.63}, "method": "Learned potentials made this structure. NEP89 quenched the two films, and PET-MAD relaxed them, and then, with every mass set to 25 u, melted the middle of the stack at 5000 K, held it at 3200 K for 4.5 ps, cooled it to 1400 K in 9 ps and then to 100 K, and relaxed it. r²SCAN at 500 eV (PAW, Γ point, dipole correction) then relaxed it for up to 12 steps, towards 0.12 eV/Å. Atoms tagged 0 stayed where the potentials put them, and those tagged 2 moved as one body. The undoped stacks' and crystalline oxides' values were calculated beforehand in the DFT code, with the same PAW files. A threshold shift is the vacuum step of a blank, which is the same stack with a layer of HfO₂, less this stack's.", "check_against_measurements": "This method missed its check: for six elements, differences between mean shifts were 0.32 V off, where 0.25 was allowed and predicting no change gives 0.44. That supports a large change's direction, and not its size. The other quantities are unchecked. No measured shift was compared for Be. No measured shift was compared for Sn.", "limits": "There is no silicon channel, gate metal or fixed charge, and the layer was put at the interface by hand. The potentials have no explicit long-range electrostatics. PET-MAD's energies favour large dipoles more than r²SCAN's do, so it probably exaggerates differences between layers. The slab's free faces can set its gap. The melt's height is fixed by an assumed volume for each oxide, which the added thickness mostly repeats.", "note": "This is one small glass. Its step scatters from glass to glass by 0.6 to 1.2 V, depending on the layer, so only the mean of many is a prediction. A state's shares are as the DFT code divides it among the atoms, and another division would give other shares.", "zero_of_the_shifts": "The blank only adds HfO₂ to HfO₂, which should shift nothing, yet its vacuum step lies 0.26 ± 0.05 V from that of the stack with no layer, for an unknown cause. So the zero of these shifts is unsure by about that much, and those from the blank were mostly more negative than the measured ones.", "threshold_shift_of_all_cells_V": {"mean": -0.002, "standard_error": 0.074, "cells": 120, "mean_from_the_stack_with_no_layer": 0.257}, "r2SCAN": {"vacuum_step_hafnia_less_silica_eV": -0.713, "slab_gap_eV": 3.383, "highest_filled_state_shares": {"O": 0.94, "Si": 0.0, "Hf": 0.04, "Sn": 0.0, "Be": 0.02}, "lowest_empty_state_shares": {"O": 0.56, "Si": 0.05, "Hf": 0.12, "Sn": 0.27, "Be": 0.01}, "threshold_shift_V": -0.705, "largest_force_left_eV_per_angstrom": 0.067, "dopants": {"Be": {"effective_coordination_number": 3.2, "oxygen_bond_angstrom": 1.584, "share_of_its_oxygens_on_Si": 0.46, "share_of_its_oxygens_on_Hf": 0.62}, "Sn": {"effective_coordination_number": 5.04, "oxygen_bond_angstrom": 2.016, "share_of_its_oxygens_on_Si": 0.45, "share_of_its_oxygens_on_Hf": 0.75}}, "Si_O_Si_bridges": 37, "oxygens_on_one_Si": 22, "O_O_bonds": 0}, "structure_from_the_learned_potentials": {"cell_angstrom": [10.5, 10.5, 29.0], "elements": "O O O O O O Si O O O O O Si Si O O Si O O Si O O Si Si O O O Si O Si Si O O O O O Si O O O Si O O Si Si Si O Si Si Si Si Si O O Si Si O O O O O Si O O Si O O O O O O O Hf O Hf Hf O Hf Hf Hf O Hf O O O O O O O Hf Hf O Hf Hf O O O O Hf O O O Hf O O O O Hf O O O O O Hf O O O Hf Hf Hf O Hf O O O Hf Hf O O O O O O O O O O Hf Hf O O O Hf O Sn O O Sn O O O O Sn O Be Be O O O O Sn Be O Be", "tags": "11011101000011110100001111110101011001101010001011111001111110011000000121112121222212212121211121221121211211122111211112222122112212222121112211111111111111111111", "positions_angstrom": [[7.001, 4.006, 11.364], [1.968, 4.368, 19.552], [5.738, 10.232, 6.53], [5.099, 2.283, 10.041], [5.21, 7.852, 13.453], [4.637, 3.367, 12.972], [6.43, 6.566, 7.759], [10.403, 7.688, 11.98], [1.25, 0.537, 7.644], [0.655, 1.933, 5.523], [3.642, 8.702, 6.969], [6.142, 5.999, 9.28], [9.228, 7.01, 12.831], [5.101, 6.814, 10.273], [10.053, 1.331, 9.388], [4.015, 5.081, 18.165], [0.728, 7.141, 8.16], [2.664, 5.883, 13.842], [9.621, 7.134, 5.613], [8.644, 1.46, 8.498], [10.139, 5.967, 7.917], [3.02, 0.403, 5.851], [1.693, 5.649, 15.106], [7.911, 0.317, 12.21], [7.788, 7.569, 12.394], [9.19, 0.578, 13.178], [0.627, 9.719, 10.331], [0.2, 0.638, 13.853], [0.461, 9.756, 5.418], [6.381, 8.3, 12.405], [0.999, 1.764, 8.68], [4.522, 5.839, 11.395], [2.16, 6.698, 7.507], [1.083, 7.265, 9.731], [3.224, 10.344, 17.608], [4.944, 6.432, 7.044], [1.363, 0.512, 6.027], [7.689, 2.394, 9.428], [6.649, 5.326, 13.672], [7.773, 0.113, 8.272], [3.809, 1.291, 9.747], [8.379, 9.39, 6.101], [2.342, 8.66, 11.847], [7.14, 9.61, 7.158], [4.124, 10.233, 6.908], [3.674, 7.267, 7.679], [6.462, 1.769, 14.981], [10.28, 2.947, 6.508], [0.99, 8.301, 10.971], [6.98, 2.308, 16.365], [2.702, 10.193, 12.258], [6.616, 2.589, 10.649], [1.401, 0.575, 12.704], [0.056, 8.493, 7.564], [9.87, 8.713, 6.111], [7.751, 4.499, 12.739], [1.373, 7.02, 16.015], [3.584, 0.414, 11.083], [0.369, 4.909, 14.589], [8.604, 2.309, 16.488], [8.503, 10.303, 10.829], [9.252, 5.818, 6.561], [8.962, 2.128, 7.046], [5.792, 8.143, 10.909], [6.783, 9.157, 16.111], [9.746, 4.379, 5.917], [3.961, 7.389, 9.274], [6.796, 8.162, 7.822], [7.65, 5.815, 6.966], [4.055, 0.388, 8.401], [0.745, 3.134, 7.823], [2.326, 2.018, 9.56], [5.169, 6.664, 22.052], [6.718, 6.221, 17.973], [4.837, 1.665, 13.868], [6.698, 5.753, 15.809], [5.168, 2.78, 23.525], [6.814, 8.11, 19.4], [3.419, 4.076, 23.155], [8.93, 0.488, 17.94], [1.669, 2.78, 23.528], [6.92, 9.327, 23.153], [10.419, 0.297, 21.767], [6.919, 2.826, 21.571], [0.116, 4.759, 18.0], [5.172, 8.032, 23.523], [5.169, 10.472, 23.577], [1.279, 9.612, 19.904], [3.417, 2.825, 21.57], [2.09, 6.057, 18.187], [3.419, 9.326, 23.153], [8.446, 9.444, 19.206], [6.917, 4.076, 23.155], [0.202, 3.304, 19.416], [3.896, 2.355, 17.925], [0.116, 1.764, 18.075], [3.419, 0.298, 21.763], [8.274, 9.843, 16.249], [8.667, 6.662, 22.053], [10.422, 8.076, 21.567], [0.085, 9.754, 17.603], [8.591, 1.514, 19.818], [10.419, 9.324, 23.154], [1.867, 1.872, 19.9], [3.42, 5.549, 21.766], [8.523, 5.006, 16.184], [5.222, 1.618, 19.938], [1.669, 6.662, 22.051], [2.284, 4.736, 16.347], [9.04, 5.443, 12.439], [3.815, 10.265, 13.483], [8.67, 8.031, 23.524], [8.669, 10.473, 23.582], [7.004, 2.809, 19.525], [6.748, 1.38, 17.759], [8.609, 4.052, 19.391], [10.42, 2.824, 21.573], [10.283, 8.358, 15.864], [10.331, 8.349, 19.453], [3.704, 3.374, 19.595], [6.222, 9.168, 17.666], [5.17, 1.413, 22.052], [3.42, 8.075, 21.568], [1.669, 5.222, 23.578], [5.169, 5.222, 23.58], [8.849, 5.674, 18.158], [1.669, 1.412, 22.055], [8.67, 2.781, 23.528], [5.054, 9.342, 19.792], [5.604, 4.23, 19.71], [8.665, 5.222, 23.581], [6.918, 5.548, 21.765], [1.032, 6.773, 19.783], [6.923, 8.077, 21.567], [1.669, 8.03, 23.522], [6.922, 0.3, 21.765], [1.67, 10.471, 23.58], [4.95, 0.224, 18.374], [10.418, 4.076, 23.157], [3.156, 7.592, 18.62], [5.219, 6.848, 19.951], [8.551, 6.908, 19.896], [8.671, 1.413, 22.056], [10.417, 5.548, 21.767], [1.606, 0.403, 18.495], [6.863, 1.559, 11.903], [4.775, 5.322, 15.362], [4.505, 5.355, 13.288], [7.011, 7.646, 15.626], [9.48, 7.366, 14.384], [6.227, 3.697, 16.777], [6.77, 9.827, 12.841], [4.043, 3.779, 16.488], [5.532, 9.808, 15.326], [5.388, 5.621, 18.91], [9.886, 10.463, 10.344], [8.322, 3.329, 13.685], [0.325, 1.996, 14.703], [0.444, 9.847, 14.781], [9.732, 7.395, 17.633], [9.646, 3.51, 15.131], [4.752, 9.166, 14.175], [3.72, 2.275, 15.261], [3.972, 8.082, 19.835]]}, "structure_after_r2SCAN": {"cell_angstrom": [10.5, 10.5, 29.0], "elements": "O O O O O O Si O O O O O Si Si O O Si O O Si O O Si Si O O O Si O Si Si O O O O O Si O O O Si O O Si Si Si O Si Si Si Si Si O O Si Si O O O O O Si O O Si O O O O O O O Hf O Hf Hf O Hf Hf Hf O Hf O O O O O O O Hf Hf O Hf Hf O O O O Hf O O O Hf O O O O Hf O O O O O Hf O O O Hf Hf Hf O Hf O O O Hf Hf O O O O O O O O O O Hf Hf O O O Hf O Sn O O Sn O O O O Sn O Be Be O O O O Sn Be O Be", "tags": "11011101000011110100001111110101011001101010001011111001111110011000000121112121222212212121211121221121211211122111211112222122112212222121112211111111111111111111", "positions_angstrom": [[6.986, 3.93, 11.3], [1.892, 3.808, 19.397], [5.738, 10.232, 6.53], [5.093, 2.216, 10.017], [5.206, 7.705, 13.459], [4.691, 3.108, 12.767], [6.43, 6.566, 7.759], [10.395, 7.643, 11.998], [1.25, 0.537, 7.644], [0.655, 1.933, 5.523], [3.642, 8.702, 6.969], [6.142, 5.999, 9.28], [9.207, 6.889, 12.771], [5.079, 6.766, 10.274], [10.053, 1.308, 9.381], [3.96, 4.548, 18.046], [0.728, 7.141, 8.16], [2.669, 5.51, 13.716], [9.621, 7.134, 5.613], [8.644, 1.46, 8.498], [10.139, 5.967, 7.917], [3.02, 0.403, 5.851], [1.694, 5.233, 14.968], [7.905, 0.207, 12.217], [7.795, 7.567, 12.43], [9.172, 0.358, 13.222], [0.613, 9.66, 10.326], [0.197, 0.339, 13.884], [0.461, 9.756, 5.418], [6.346, 8.213, 12.431], [0.999, 1.764, 8.68], [4.51, 5.746, 11.358], [2.16, 6.698, 7.507], [1.048, 7.203, 9.731], [3.171, 9.794, 17.481], [4.944, 6.432, 7.044], [1.363, 0.512, 6.027], [7.681, 2.375, 9.409], [6.658, 5.108, 13.601], [7.773, 0.113, 8.272], [3.791, 1.245, 9.767], [8.379, 9.39, 6.101], [2.37, 8.533, 11.765], [7.14, 9.61, 7.158], [4.124, 10.233, 6.908], [3.674, 7.267, 7.679], [6.551, 1.455, 14.788], [10.28, 2.947, 6.508], [0.968, 8.238, 10.962], [6.977, 1.88, 16.25], [2.716, 10.038, 12.256], [6.598, 2.516, 10.622], [1.389, 0.345, 12.732], [0.056, 8.493, 7.564], [9.87, 8.713, 6.111], [7.794, 4.362, 12.653], [1.401, 6.576, 15.929], [3.596, 0.388, 11.139], [0.336, 4.571, 14.446], [8.59, 1.931, 16.407], [8.504, 10.246, 10.825], [9.252, 5.818, 6.561], [8.962, 2.128, 7.046], [5.773, 8.077, 10.93], [6.78, 8.731, 16.061], [9.746, 4.379, 5.917], [3.961, 7.389, 9.274], [6.796, 8.162, 7.822], [7.65, 5.815, 6.966], [4.055, 0.388, 8.401], [0.745, 3.134, 7.823], [2.314, 1.975, 9.585], [5.109, 6.08, 21.932], [6.676, 5.733, 17.897], [4.981, 1.376, 13.594], [6.635, 5.35, 15.771], [5.108, 2.196, 23.405], [6.767, 7.565, 19.311], [3.358, 3.492, 23.035], [8.862, -0.029, 17.882], [1.609, 2.196, 23.408], [6.86, 8.743, 23.033], [10.359, -0.287, 21.647], [6.859, 2.242, 21.451], [0.033, 4.151, 17.797], [5.111, 7.448, 23.403], [5.108, 9.888, 23.457], [1.271, 9.051, 19.818], [3.357, 2.241, 21.45], [2.045, 5.535, 18.039], [3.359, 8.742, 23.033], [8.435, 8.899, 19.136], [6.856, 3.492, 23.035], [0.131, 2.761, 19.291], [3.839, 1.834, 17.76], [0.053, 1.2, 18.005], [3.359, -0.286, 21.643], [8.274, 9.395, 16.159], [8.607, 6.078, 21.933], [10.362, 7.492, 21.447], [0.05, 9.234, 17.549], [8.496, 0.981, 19.71], [10.359, 8.74, 23.034], [1.838, 1.318, 19.776], [3.36, 4.964, 21.646], [8.466, 4.613, 16.07], [5.166, 1.061, 19.79], [1.608, 6.078, 21.931], [2.261, 4.256, 16.173], [9.0, 5.37, 12.253], [3.83, 10.023, 13.464], [8.609, 7.447, 23.404], [8.608, 9.889, 23.462], [6.929, 2.3, 19.411], [6.719, 0.89, 17.596], [8.56, 3.527, 19.297], [10.36, 2.24, 21.453], [10.337, 7.941, 15.818], [10.298, 7.815, 19.362], [3.621, 2.805, 19.467], [6.274, 8.674, 17.623], [5.11, 0.829, 21.932], [3.36, 7.491, 21.448], [1.608, 4.638, 23.458], [5.108, 4.638, 23.46], [8.832, 5.16, 18.066], [1.609, 0.828, 21.935], [8.61, 2.197, 23.408], [4.974, 8.802, 19.65], [5.519, 3.692, 19.616], [8.605, 4.638, 23.461], [6.857, 4.964, 21.645], [0.943, 6.181, 19.627], [6.862, 7.493, 21.448], [1.608, 7.446, 23.402], [6.861, -0.284, 21.645], [1.61, 9.887, 23.46], [4.909, -0.312, 18.212], [10.358, 3.492, 23.037], [3.093, 7.054, 18.501], [5.15, 6.304, 19.839], [8.508, 6.363, 19.787], [8.611, 0.829, 21.936], [10.356, 4.964, 21.647], [1.574, -0.152, 18.403], [6.862, 1.465, 11.866], [4.757, 4.876, 15.253], [4.525, 5.042, 13.186], [6.941, 7.234, 15.542], [9.466, 7.024, 14.349], [6.189, 3.238, 16.705], [6.681, 9.781, 12.821], [4.022, 3.292, 16.352], [5.509, 9.498, 15.419], [5.311, 5.08, 18.817], [9.882, 10.422, 10.333], [8.427, 3.158, 13.505], [0.35, 1.677, 14.759], [0.424, 9.5, 14.749], [9.728, 6.872, 17.515], [9.633, 3.179, 15.081], [4.707, 8.949, 14.232], [3.839, 1.887, 15.017], [3.92, 7.538, 19.717]]}, "run_times": ["melt and quench of 2 cells with the learned potential PET-MAD, 64 runs (164 atoms): 2,167 to 7,486 s each on 4 vCPUs (AMD EPYC, Intel Xeon).", "r²SCAN relaxation, 128 runs (164 atoms): 135 to 988 s each on 16 vCPUs (AMD EPYC, Intel Xeon).", "HSE06 single point, 4 runs (164 atoms): 730 to 1,393 s each on 16 vCPUs (AMD EPYC, Intel Xeon)."]}